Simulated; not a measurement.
{"step": "RhCp(CO)2* → RhCp(CO)* + CO*", "covered_by": "H*, 20 in the cell, or 11.2 a nm²", "abbreviations": {"Cp": "cyclopentadienyl, C5H5"}, "face": "Rh(211)", "about": "Part of a network of reactions for the thermal atomic layer deposition of Rh on itself. The slab was cut from the crystal at rev-vdW-DF2's lattice (a = 3.811 Å), and is 8.4 Å thick, with its lowest 50% of atoms held. It has (111) terraces three atoms wide, between (100) steps. In rev-vdW-DF2's tests of this slab with Cl, CO and an adatom, a finer k-mesh than the energies' moved an energy of adsorption by up to 0.02 eV (1.3%), a wider cell (where the site was the same) by 0.006 eV (0.4%), and more held layers by 0.03 eV (1.7%), where the percentages are of those energies' mean size. The clean slab has no moment in rev-vdW-DF2, but r²SCAN+rVV10 has a magnetic state that is 2 meV an atom lower, which isn't used.", "method": "Plane-wave PAW DFT in our DFT code. rev-vdW-DF2 made the structures and vibrations, from starts that learned potentials proposed, and r²SCAN+rVV10, optB88-vdW and RPBE are single points on those structures. optB88-vdW is close kin to rev-vdW-DF2, so their agreement shows little. RPBE has no dispersion, so it binds large fragments too weakly, to the slab and to each other. A star marks what is adsorbed. Energies are electronic, with no zero-point energy unless they say so. PET-MAD ran with D3 dispersion. The slab is Rh120, with its lowest 60 atoms held, in a cell of 1.78 nm² by 25 Å, with a dipole correction. Its k-mesh is 2×2 shifted for structures and 2×2 shifted for energies, which are extrapolated from a Gaussian smearing of 0.2 eV. Each energy had a search for lower electronic states. rev-vdW-DF2's also tested for a magnet, and the other methods have spin only where it found one. In a bond or a structure the slab's atoms are marked (s) and the layer's (l), and z is from the slab's highest atom under the layer alone. Atoms count as bonded within 1.22 times the sum of their covalent radii plus 0.1 Å, and hollows of different stacking aren't told apart. Wavenumbers are with the slab held still, so by the reduced mass the stretch of a bond to one of its atoms is too low, by up to about half where that atom is much the lighter. The layer is held still too, so the stretch of a heavy atom's bond to one of its light atoms can be several times too low. The layer's copies are spectators, and whatever the equation names is added to them. Every structure has that same count, which stay whole on the slab but are arranged anew, and its energy is taken against the layer alone, as its own search arranged it, which needn't be the lowest way. What is added can squeeze the spectators into the rest of a small cell, which can cost more than on a wide face at this coverage. Only a metal atom that is added, bare or in a complex, may bond to spectators, and not if one of its ligands is their like. Any other bond to one counts as another species, and so as another step. Whether such a layer would form, or last at a process's temperature, isn't tested here. Each reactant and product is at its lowest found, in a cell of its own with the whole layer. But RhCp(CO)2* was sought by landing the free molecule, so a lower form may lie behind a barrier. A path may pass through such a form, and the values still count from the given one.", "the_layer_alone_in_rev-vdW-DF2": {"copies_by_their_bonds": {"H to 2 Rh": 10, "H to 3 Rh": 10}}, "search": "The learned potential PET-MAD began 18 scans and 40 guesses with the bonds half made, tried tops in 64 further arrangements of the spectators, and refined the lowest. A further search put DFT's top on the clean face among the spectators. DFT tried only the lowest few paths, and a lower one may exist. Moves between sites, of the spectators too, are taken to be faster than the step.", "known_errors": ["Against 15 barriers of small molecules on Ru, Rh, Ir and NiAl, derived from measurements (three are those of functionals that match molecular beams, one of them RPBE), the mean absolute error was 0.41 eV (46% of the mean size) in rev-vdW-DF2, 0.50 (55%) in r²SCAN+rVV10, 0.35 (39%) in optB88-vdW and 0.16 (18%) in RPBE. On average rev-vdW-DF2 put the 7 from the gas 0.56 eV (77%) too low, the 5 splittings on the surface 0.29 eV (31%) too low and the 3 recombinations 0.28 eV (22%) too high. In rev-vdW-DF2, 29 differences between them of over 0.2 eV (0.87 on average) were 58% off, and 86% had the right sign. So rev-vdW-DF2 missed our pass mark (0.2 eV and 25%, with differences under 50% off and 85% right in sign). RPBE met it. Trends between faces are barely tested. No measured case had a halogen, a precursor or a large ligand, or was on Mo or a silicide.", "In all 26 whole reactions that were checked against tabulated enthalpies (of metal halides, carbonyls and RuO₄), all four methods put the way from the gaseous precursor to the film too far uphill, by a mean 1.6 to 1.9 eV a molecule (47% to 57% of the mean size). Their spread doesn't show this error, and how it's shared among the steps is unknown.", "That check is of clean faces. Among spectators only two values were checked, water's binding among O on Ru and CO's barrier to burning among O on Rh (with 0.44 of a layer, against the measured 0.5), and the mean absolute error was 0.18 eV (20% of the mean size) in rev-vdW-DF2, 0.33 (37%) in r²SCAN+rVV10, 0.18 (21%) in optB88-vdW and 0.27 (30%) in RPBE. These are too few for a pass.", "A lower arrangement may exist. A fragment that is no step's reactant has seldom had such a start.", "Of 161 random states and tops on covered faces, a search twice as long from another seed found one lower by over 0.1 eV for 29 (18%), by 1.12 eV at most, and only a higher one for 25. It found one for 1 of the 2 that had none.", "In 14 random cases with no spin in the narrower cells, VASP's r²SCAN+rVV10 gave the saddles' heights over their two ends within 0.008 eV of this program's on average (1.0% of their mean size), and 0.04 eV at worst."], "outcome": "The top is a saddle that was converged on DFT's forces, with a negative curvature along its mode. DFT relaxations from its two sides gave the structures before and after it. Those could stop at 0.05 eV/Å, so either may be a shelf and no true minimum.", "top_above_the_reactants_eV": {"covered": {"rev-vdW-DF2": 0.22, "r²SCAN+rVV10": 0.14, "optB88-vdW": 0.21, "RPBE": 0.18, "range": "0.08 eV, 43% of their mean size (0.08 eV without RPBE)"}, "clean": {"rev-vdW-DF2": 0.18, "r²SCAN+rVV10": 0.18, "optB88-vdW": 0.16, "RPBE": 0.13}}, "top_above_the_free_molecule_eV": {"covered": {"rev-vdW-DF2": -3.46, "r²SCAN+rVV10": -4.16, "optB88-vdW": -3.16, "RPBE": -1.02, "range": "3.14 eV, 106% of their mean size (1.00 eV without RPBE)", "signs": "agree"}, "clean": {"rev-vdW-DF2": -4.62, "r²SCAN+rVV10": -5.2, "optB88-vdW": -4.48, "RPBE": -2.45}}, "rise_of_the_top_from_the_clean_face_eV": {"rev-vdW-DF2": 1.16, "r²SCAN+rVV10": 1.04, "optB88-vdW": 1.32, "RPBE": 1.43, "range": "0.39 eV, 32% of their mean size (0.28 eV without RPBE)", "signs": "agree"}, "entrance": "PET-MAD pressed the molecule through the layer onto the slab and lifted it off in several ways, and DFT relaxed only the highest point of the lowest one or two, with the height of its centre held and springs that keep its bonds from stretching far, which can raise it. A point whose layer then moved by over 0.8 Å is passed over, so the easiest way in may be lower. It lay 3.4 Å from the slab, and at -0.54 eV against the free molecule in rev-vdW-DF2. So no clear barrier over the gas was seen, but the potential may hide one further in. The layer moved by up to 0.3 Å in that relaxation, so a point further in may lie higher.", "rates": {"about": "By transition-state theory, at kT/h over the highest in free energy of the top and the two sides, with no tunnelling, diffusion or count of equivalent paths. Where two fragments meet, a constant is per site, and is to be multiplied by both coverages. The adsorbate's atoms vibrate harmonically on a rigid slab, with imaginary modes and those under 50 cm⁻¹ raised to that, which understates the entropy of what is loosely bound. They leave out the layer's own vibrations and the entropy of its arrangements. The products apart have no energy here, so no rise to them is counted.", "°C": [200, 300, 400], "forward": {"rev-vdW-DF2_zero_point_change_to_the_top_eV": -0.03, "rev-vdW-DF2_prefactor_over_the_top_at_300_°C_per_s": "1.1e+13", "log10_rate_constant_per_s": {"rev-vdW-DF2": [10.9, 11.3, 11.6], "r²SCAN+rVV10": [11.7, 12.0, 12.2], "optB88-vdW": [11.0, 11.4, 11.7], "RPBE": [11.4, 11.7, 11.9], "range": [0.8, 0.7, 0.6], "range_without_RPBE": [0.8, 0.7, 0.6]}}, "from_the_gas": {"about": "Of an ideal gas that is trapped at every collision, and then either leaves or takes this step, on 15 sites a nm². It assumes a free way to where the path begins, which may be a ready hole in the layer, so the real chance may be orders of magnitude lower.", "collisions_per_site_and_s_at_10_Pa": [5400.0, 4900.0, 4500.0], "log10_chance_per_collision_if_the_way_in_is_free": {"rev-vdW-DF2": [0.0, 0.0, 0.0], "r²SCAN+rVV10": [0.0, 0.0, 0.0], "optB88-vdW": [0.0, 0.0, 0.0], "RPBE": [0.0, 0.0, 0.0], "range": [0.0, 0.0, 0.0], "range_without_RPBE": [0.0, 0.0, 0.0]}}}, "in_rev-vdW-DF2": {"apart": {"RhCp(CO)2*": "Rh to 5 Rh; C to 1 Rh (×7)"}, "along_the_path": {"before": {"eV_against_the_top_on_the_structures_mesh": -0.19, "parting_Rh1–C12_Å": 2.01, "bonded": "Rh to 5 Rh; C to 1 Rh (×7)"}, "top": {"eV_against_the_top_on_the_structures_mesh": 0.0, "parting_Rh1–C12_Å": 2.61, "bonded": "Rh to 5 Rh; C to 1 Rh (×7)"}, "after": {"eV_against_the_top_on_the_structures_mesh": -0.28, "parting_Rh1–C12_Å": 3.17, "bonded": "Rh to 5 Rh; C to 1 Rh (×6); C to 2 Rh"}}, "at_the_top": {"bonds_to_the_slab_Å": {"Rh1–Rh(s)": [2.6, 2.63, 2.64, 2.67, 2.75], "C2–Rh(s)": [2.22], "C4–Rh(s)": [2.16], "C6–Rh(s)": [2.19], "C8–Rh(s)": [2.23], "C10–Rh(s)": [2.16], "C12–Rh(s)": [1.86], "C14–Rh(s)": [2.0]}, "own_bonds_Å": {"Rh1–C2": 2.45, "Rh1–H3": 1.96, "C2–C4": 1.49, "C4–C6": 1.43, "C6–C8": 1.46, "C2–C10": 1.49, "C8–C10": 1.43, "C12–O13": 1.16, "Rh1–C14": 1.97, "C14–O15": 1.18}, "bader_charge_e": -0.41, "bader_charges_e": {"Rh1": 0.2, "C2": -0.14, "C4": -0.08, "C6": -0.08, "C8": -0.07, "C10": -0.07, "C12": 0.89, "O13": -1.1, "C14": 0.81, "O15": -1.08}, "work_function_eV": {"the_layer_alone": 5.7, "with_it": 5.21}, "wavenumbers_cm-1": "105i 34 42 78 118 125 139 159 173 196 218 308 321 348 357 369 374 406 420 564 572 747 760 776 796 838 876 895 914 993 1013 1045 1085 1161 1234 1315 1333 1366 1792 1913 2522 3095 3102 3106 3118", "to_the_nearest_spectators_Å": ["H5–H(l) 2.45", "C8–H(l) 2.58", "H11–H(l) 2.67"], "structure_Å": "Rh1 0.00 0.00 0.83; C2 2.27 0.51 1.61; H3 1.34 0.32 2.23; C4 3.34 -0.51 1.82; H5 3.10 -1.54 2.10; C6 4.57 0.16 2.13; H7 5.45 -0.31 2.57; C8 4.31 1.59 2.17; H9 4.98 2.30 2.65; C10 2.92 1.81 1.89; H11 2.35 2.68 2.23; C12 -1.72 1.76 1.69; O13 -1.40 2.21 2.71; C14 -0.70 -1.63 1.68; O15 -0.47 -2.28 2.64; Rh(s) 0.26 -1.22 -1.50; Rh(s) -0.27 1.44 -1.50; Rh(s) 2.10 0.54 -0.60; Rh(s) -2.35 1.04 0.10; Rh(s) -1.86 -1.71 0.06; Rh(s) 4.50 -0.37 0.00; Rh(s) 3.98 2.30 0.07; H(l) 3.31 -3.34 0.46; H(l) 4.40 3.81 0.85; H(l) 1.70 4.57 0.46"}}, "doubts": ["Some of these results are doubtful; see the notes after them."], "notes_on_the_results": {"doubts": ["RhCp(CO)2* has a ring that lies on the surface, and holds its Rh by only one carbon, so it's well on the way to splitting.", "RhCp(CO)2* on the clean face is 0.55 eV higher in rev-vdW-DF2 in the lowest pose found with no bond past the usual limit.", "On PET-MAD 20 of 112 starts of RhCp(CO)2* on the clean face broke up, so it may split as it lands. Its state is only the lowest that stayed whole."]}, "run_times": ["a search for a fragment's layers with the learned potential PET-MAD (162 atoms): 3,652 s on 16 vCPUs (AMD EPYC).", "anneals by molecular dynamics, and relaxations with a learned potential, and not DFT (140 atoms): 106 s on one shared H100.", "relaxations with a learned potential, and not DFT (140 atoms): 1 s on one shared H100.", "rev-vdW-DF2 relaxation of a slab in our DFT code, 4 runs (140 atoms): 114 to 231 s each on 16 vCPUs (AMD EPYC).", "rev-vdW-DF2 single point on a slab in our DFT code, with a search for lower electronic states, 4 runs (140 to 155 atoms): 67 to 1,032 s each on 16 vCPUs (AMD EPYC, Intel Xeon).", "a search for a fragment's poses with the learned potential PET-MAD (135 atoms): 2,460 s on 16 vCPUs (AMD EPYC).", "a search for a step's saddles with the learned potential PET-MAD, 3 runs (135 to 155 atoms): 1,746 to 2,837 s each on 16 vCPUs (AMD EPYC, Intel Xeon).", "a search for a fragment's poses among spectators with the learned potential PET-MAD (155 atoms): 1,997 s on 16 vCPUs (AMD EPYC).", "rev-vdW-DF2 search for a saddle and its ends in our DFT code, with the learned potential PET-MAD choosing the steps, 3 runs (155 atoms): 1,299 to 2,361 s each on 16 vCPUs (AMD EPYC, Intel Xeon).", "r²SCAN+rVV10 single point on a slab in our DFT code, with a search for lower electronic states, 2 runs (140 to 155 atoms): 243 to 395 s each on 16 vCPUs (AMD EPYC, Intel Xeon).", "optB88-vdW single point on a slab in our DFT code, with a search for lower electronic states, 2 runs (140 to 155 atoms): 122 to 224 s each on 16 vCPUs (Intel Xeon).", "RPBE single point on a slab in our DFT code, with a search for lower electronic states, 2 runs (140 to 155 atoms): 112 to 259 s each on 16 vCPUs (AMD EPYC, Intel Xeon).", "rev-vdW-DF2 force constants of an adsorbate by finite differences in our DFT code, 3 runs (155 atoms): 1,404 to 6,031 s each on 16 vCPUs (AMD EPYC, Intel Xeon)."]}